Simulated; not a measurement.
{"formula": "SrPO3F", "space_group": "P2_1/c", "property": "spin–orbit splittings at the band edges", "method": {"name": "r²SCAN with spin–orbit coupling", "program": "dft", "known_error": "In our tests on 11 semiconductors with no atom heavier than tellurium, r²SCAN's split-off energies were typically 5% under the measured ones (in Carrier and Wei, arXiv:cond-mat/0403409), while its gaps are usually too narrow, and its spin splittings have had only one test against measurement (Sakano et al., arXiv:1205.3005)."}, "notes": ["The bands, and so the gap, were made self-consistent with spin–orbit coupling, with no atom moved.", "The crystal has an inversion, which with time reversal keeps every level twofold, so no band's spins are split.", "Coordinates of k are in the reciprocal axes of the conventional cell.", "The remaining notes are on the crystal's structure and ground state.", "The gap in r²SCAN is typically 20 to 30% too narrow, by our tests."], "values": {"r²SCAN_gap_without_the_coupling_eV": 6.32, "r²SCAN_gap_with_the_coupling_eV": 6.32, "valence_top_at": "near k = (0.52, 0, −0.21)", "conduction_bottom_at": "Γ", "valence_spin_splitting_meV": 0, "valence_spin_splitting_coefficient_α_eV_Å": 0, "conduction_spin_splitting_meV": 0, "conduction_spin_splitting_coefficient_α_eV_Å": 0}, "structure": {"cell": {"a": 6.707, "b": 7.118, "c": 8.725, "beta": 128.27}, "sites": [["Sr", "4e", 0.165, 0.1376, 0.271], ["P", "4e", 0.284, 0.6452, 0.1799], ["O", "4e", 0.1154, 0.683, 0.6173], ["O", "4e", 0.1987, 0.0135, 0.741], ["O", "4e", 0.3529, 0.5994, 0.0494], ["F", "4e", 0.4416, 0.2043, 0.1224]], "relaxed_in": "r²SCAN", "starting_structure": "a calculated one from the Materials Cloud three-dimensional crystals database, as copied in the data set Massive Atomic Diversity"}, "ground_state": {"method": "r²SCAN", "program": "dft", "energy_above_hull_meV_per_atom": 0, "magnetic_order": "none"}, "notes_on_the_results": {"notes": ["Without the coupling, neither edge is a threefold level that lies clear of the other bands, so no split-off energy is given."]}, "run_times": {"this_property": ["r²SCAN+SOC single point with band energies (24 atoms, 36 k-points, with a search for the band edges): 6.8 min on 16 vCPUs (AMD EPYC)."]}}